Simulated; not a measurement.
{"property": "core-level binding energies and their shifts (XPS)", "surface": "bare β-Si₃N₄(0001)", "species": "GeH4 (germane), after a reaction on the surface. It is split into GeH3 (bonded to the surface's N and Si) and H (bonded to the surface's Si). Within the adsorbate 1 Ge–H bond opened.", "structure_from": "r²SCAN+rVV10 in our DFT code relaxed it, after a search with a learned potential. That search was for the whole adsorbate and met this product on the way, so other products may lie lower, and the barrier to it wasn't calculated. In that functional it lies at -3.44 eV from the clean slab and the free adsorbate.", "series": ["Core levels of the products of the adsorption of the hydrides of Ge, As, Se and Br on bare β-Si₃N₄(0001), changing the element", "Core levels of the products of the adsorption of the compounds MH4 on bare β-Si₃N₄(0001), changing the central atom M", "Core levels of the products of the adsorption of GeH4 on β-Si₃N₄(0001), changing how the surface is ended"], "slab": "The slab was cut from the bulk crystal, with five atomic planes. Its lowest layers are held at the bulk's places, and their cut bonds are capped with H. Its top was annealed with the learned potential PET-MAD-S 1.6, and r²SCAN+rVV10 then chose among several forms. Here its cell has 45 Si, 60 N, 22 H and Ge in all, on 1.50 nm², which makes 0.67 of the added species per nm². This is the cleaved face, whose threefold Si and twofold N atoms have states in the gap. The crystal's own narrow channels run straight through the slab, to its held back. The clean face is metastable, as a rearranged form of a slab of 123 atoms lies about 1.5 eV lower in r²SCAN+rVV10.", "definition": "A binding energy is the energy that takes one electron out of that atom's core shell, with the other electrons relaxed and the nuclei held, as in the main line of an X-ray photoelectron spectrum (XPS). It counts from the clean face's vacuum level, with the substrate's own lines held where they are on the clean face, as spectra are aligned in practice. A measured spectrum counts from the sample's Fermi level, and so lies several eV lower, so it's the distances between the lines here, the substrate's included, that compare with one. A shift is this line less the other, so that a positive one is a higher binding energy. Its initial-state part is the change in the depth of the shell's Kohn–Sham level without a hole, and its final-state part is the rest, which is negative where the hole is better screened. Satellites, multiplets and vibrations are left out.", "method": "Plane-wave PAW DFT in VASP 6.6.1, in r²SCAN, HSE06 and PBEsol, all on that one structure, with a cutoff of 450 eV, real-space projectors, Gaussian smearing of 0.05 eV, the Γ point, and the Coulomb kernel cut off across the vacuum. The PAW files are Si_GW, N_GW, H and Ge_d. Each energy is the difference of two self-consistent total energies, with and without the hole (ΔSCF). The hole is spherical and has no spin, and the rest of the core is frozen. The runs have no spin. The electron leaves the slab. Our own classical correction turns the thin slab, with a hole in every cell, into a thick solid with one hole. It treats the hole as a charge in a layered dielectric (after Komsa and Pasquarello, Phys. Rev. Lett. 110, 095505, 2013), whose permittivity is the slab's own answer to a field in r²SCAN. With a hole the bands' fillings are held, with few or no empty bands, so VASP's warnings of too few bands and of their order are expected. The energy is minimised until a step gains under 3 meV, or for at most 16 steps (twice, if those still gain over 30), in PBEsol from the ground state's orbitals, and then in each other functional from the last one's. That aims at the state which grows out of the ground state, though where the hole pulls an empty level down, electrons can drift into it. Ge's 3d shell is in the valence, so a hole in its 3p shell stands in for one in 3d. Charges are Bader's, from critic2, and count the hole's own. They're only a rough guide to a shift, since a hole makes its atom's basin swell, and the border between two atoms of one element moves easily. So a species' gain of Bader electrons overstates what the hole draws from the slab, most of all where its atom is bonded to the surface. A bond here is a distance within about 0.4 Å of the sum of two covalent radii.", "scale": "The calculation gives only differences, so each functional is made to match one measured line of each element, which no shift depends on: Ge 3d5/2 at 36.85 eV in GeH4 gas (our estimate from the unresolved doublet's 36.9 eV in Perry and Jolly, 1973, on a later calibration); N 1s at 405.52 eV in NH3 gas (as given by Jana and Herbert, 2023); Si 2p3/2 at 107.1 eV in SiH4 gas (our estimate from the 107.3 eV that Ozaki et al., 2016 give for Si 2p, which we take for the doublet's centre).", "known_errors": "Our lab check was on OH, water and small molecules on oxides, half of them on TiO₂. r²SCAN missed 14 measured shifts between two lines of one element in one sample by 0.30 eV on average, or 11% of their mean size (HSE06 by 0.31 eV and PBEsol by 0.29 eV), and by 1.1 at most, and had the right sign in 14 of the 14 of 0.2 eV or more. It missed 4 distances between lines of unlike elements by 0.34 eV on average, or 0.16% (HSE06 by 0.26 eV and PBEsol by 0.53 eV), and by 0.5 at most. That met our own marks. It had no case like this one, with such a species on this sort of substrate, so these values' errors may be larger. On the molecules by which we chose the PAW files, r²SCAN's shifts differed on average from those of all-electron PySCF, whose whole core relaxes, by 0.04 eV for Ge (1%; 5 molecules; 0.10 eV in the final-state part alone), 0.04 eV for N (1%; 8 molecules; 0.02 eV in the final-state part alone) and 0.18 eV for Si (7%; 6 molecules; 0.11 eV in the final-state part alone). In tests on a few insulators and semiconductors, a line moved by 0.03 eV on average and 0.16 at most with the holes twice as far apart, at the same coverage (21 holes, in PBEsol); by 0.03 eV on average and 0.10 at most with a thicker slab (9 holes, in PBEsol); by 0.01 eV on average and 0.08 at most with a finer k-mesh (15 holes, in PBEsol); by 0.03 eV on average and 0.13 at most with a cutoff of 600 eV and exact projectors (9 holes, in r²SCAN). Between our thin slabs of one compound, the distance of the substrate's own lines from each other varies by up to about 0.4 eV (0.7 in SrTiO₃). No shift of a surface species from a free molecule was checked against measurements, and such a one also has the error of the face's vacuum level. The lines are for this coverage, and include the field of the species in the other cells. In three PBEsol tests outside metals, a quarter of the coverage moved a line by 0.14 to 0.37 eV, or 14 to 27% of the species' change to the vacuum level. A line also depends on its structure: bonds 0.02 Å shorter moved one molecule's Hf 4f by 0.22 eV.", "substrate": {"about": "Its own lines are of a hole on one atom near the clean slab's middle, which is only 3 Å under its outermost atoms, moved by their initial-state shifts to the mean of that element's atoms there.", "binding_energy_eV": {"Si 2p3/2": {"r²SCAN": 106.81, "HSE06": 106.81, "PBEsol": 106.73}, "N 1s": {"r²SCAN": 402.64, "HSE06": 402.66, "PBEsol": 402.81}}, "standard_deviation_of_those_atoms'_levels_in_r²SCAN_eV": {"Si": 0.15, "N": 0.25}, "electronic_permittivity_in_the_slab's_middle_in_r²SCAN": 4.3, "change_of_the_vacuum_level_from_the_clean_face's_in_r²SCAN_eV": -0.57}, "lines": [{"line": "Ge 3d5/2", "atom": "Ge1", "which_is": "Ge in GeH3, bonded to 3 H, and to N of the surface", "atoms_like_it_with_itself": 1, "bond_lengths_ang": {"H": [1.51, 1.52, 1.66], "surface N": [1.81]}, "height_over_the_clean_face's_outermost_heavy_atom_ang": 1.3, "binding_energy_eV": {"r²SCAN": 37.27, "HSE06": 37.41, "PBEsol": 37.16}, "shifts": [{"from": "free GeH4's Ge bonded to 4 H", "eV": {"r²SCAN": 0.42, "HSE06": 0.56, "PBEsol": 0.31}, "initial-state_part_in_r²SCAN_eV": 2.42, "final-state_part_in_r²SCAN_eV": -2.0}], "in_r²SCAN": {"bader_charge_without_and_with_the_hole_e": [1.54, 1.54], "species'_gain_of_bader_electrons_with_the_hole": 0.48, "correction_for_the_hole's_images_already_included_eV": 1.97}}, {"line": "N 1s", "atom": "N2", "which_is": "surface N bonded to 2 Si, and to Ge of the species", "atoms_like_it_with_itself": 1, "bond_lengths_ang": {"Si": [1.74, 1.75], "species Ge": [1.81]}, "height_over_the_clean_face's_outermost_heavy_atom_ang": -0.3, "binding_energy_eV": {"r²SCAN": 403.47, "HSE06": 403.52, "PBEsol": 403.61}, "shifts": [{"from": "the substrate's own line", "eV": {"r²SCAN": 0.84, "HSE06": 0.86, "PBEsol": 0.8}, "initial-state_part_in_r²SCAN_eV": 0.88, "final-state_part_in_r²SCAN_eV": -0.04}], "in_r²SCAN": {"bader_charge_without_and_with_the_hole_e": [-2.04, -1.58], "correction_for_the_hole's_images_already_included_eV": 1.89}}, {"line": "Si 2p3/2", "atom": "Si3", "which_is": "surface Si bonded to H and 3 N", "atoms_like_it_with_itself": 2, "bond_lengths_ang": {"H": [1.46], "N": [1.73, 1.74, 1.8]}, "height_over_the_clean_face's_outermost_heavy_atom_ang": -0.2, "binding_energy_eV": {"r²SCAN": 107.15, "HSE06": 107.17, "PBEsol": 107.06}, "shifts": [{"from": "the substrate's own line", "eV": {"r²SCAN": 0.34, "HSE06": 0.36, "PBEsol": 0.33}, "initial-state_part_in_r²SCAN_eV": 0.21, "final-state_part_in_r²SCAN_eV": 0.13}], "in_r²SCAN": {"bader_charge_without_and_with_the_hole_e": [2.96, 2.67], "range_of_the_like_atoms'_initial-state_shifts_from_this_one_eV": [0.0, 0.12], "correction_for_the_hole's_images_already_included_eV": 1.86}}], "agreement_of_the_functionals": {"shifts_whose_sign_they_agree_on": 3, "shifts_whose_sign_they_disagree_on": 0, "their_mean_span": "0.11 eV, or 21% of the shifts' mean size"}, "clean_face's_top_atoms'_binding_energies_in_r²SCAN_eV": ["N bonded to 3 Si, 0.0 Å deep: 404.16", "Si bonded to 3 N, 0.5 Å deep: 107.24", "N bonded to 2 Si, 0.2 Å deep: 401.74", "Si bonded to 4 N, 1.6 Å deep: 106.64", "N bonded to 3 Si, 1.7 Å deep: 402.12", "N bonded to 3 Si, 1.7 Å deep: 402.98"], "structure": {"about": "In Å, with z along the outward normal. The atoms with lines are numbered, and the rest of the species and the slab's nearest atoms follow.", "cell_ang": [[13.158, 0.0, 0.0], [-6.579, 11.395, 0.0], [0.0, 0.0, 20.0]], "atoms": ["Ge1 0.00 0.00 0.00", "N2 -0.43 -0.90 -1.52", "Si3 -1.48 -2.28 -1.46", "H 1.46 0.29 0.21", "H -0.85 -0.46 1.17", "H -0.62 1.51 -0.29", "H -2.32 -2.23 -0.26", "Si -1.23 2.36 -1.60", "N -2.35 -2.31 -2.94", "Si 0.11 -0.09 -2.97", "N -0.38 -3.70 -1.28", "N -0.40 3.89 -1.27", "N -0.58 1.51 -2.96", "N -2.83 2.44 -1.49", "N 1.81 0.09 -2.91", "N 2.05 2.49 -1.48", "Si -1.24 -5.13 -1.73", "N -0.42 -0.90 -4.41", "Si -1.44 -2.31 -4.41", "Si -4.09 -2.12 -2.89", "Si 1.26 -3.75 -1.76", "N -2.82 -5.11 -1.49", "N 1.72 -2.66 -2.98", "N 3.73 -1.33 -1.47", "N -4.58 -1.31 -1.49", "Si 1.27 3.87 -1.73", "N -0.40 -3.71 -4.40", "Si 2.50 1.68 -2.89", "Si 2.83 -1.31 -2.89"]}, "run_times": ["the ground state of a slab in VASP, in PBEsol and then r²SCAN and then HSE06, with its answer to a field (128 atoms): 1,052 s on 16 vCPUs (AMD EPYC).", "a core hole of a slab in VASP, in PBEsol and then r²SCAN and then HSE06, 3 runs (128 atoms): 695 to 1,054 s each on 16 vCPUs (Intel Xeon)."]}